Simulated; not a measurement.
{"formula": "Cu2NiGeO4", "space_group": "P2/m", "property": "lattice thermal conductivity", "of": {"temperature_K": 300}, "method": {"name": "the phonons' Boltzmann equation with three-phonon, four-phonon and isotope scattering but none by spins, and wave-like tunnelling between branches, on forces from r²SCAN+U", "program": "The DFT code, phono3py 4.13 and FourPhonon 1.3, with our own scripts for the force constants", "known_error": "In our test of r²SCAN near 300 K on 44 crystals that are bonded in three dimensions, it lay typically 13% above single crystals' measured values and 50% above polycrystals', and one in ten was off by a factor of 2. None of those was a metal or a magnet, or held hydrogen."}, "notes": ["The conductivity is a mean over directions, for the perfect lattice as it is at 0 K, whether or not that survives to this temperature.", "The force constants were fitted to the forces in 86 randomly displaced supercells, with Born charges found by perturbation theory with PBEsol+U, on the crystal as relaxed in that, with a U of 6.2 eV on Ni.", "The forces are those of the antiferromagnetic state that was calculated, at 0 K. Heat that the spins carry is left out, and so is their scattering of phonons. That scattering would lower the lattice's part, above all where the spins are disordered. In our test at 300 K, MnF₂, MnO and MnTe, and NiO and Fe₂O₃ with a U, came out at 0.7 to 1.4 times their measured conductivities, but Cr₂O₃ at 3.4 times.", "The strongest bonds set the cubic forces' share, which says little of a loosely held atom.", "The carriers' medians are weighted by the heat that each mode carries, and that of the free path needn't be the product of the other two. These medians follow whichever modes still carry the heat, so more scattering can raise them.", "The carriers' speed along a direction is only its part that way, and the figures that name no direction are of the mean.", "Branches are counted from the lowest at each wavevector.", "The phonons' mesh has 1,377 wavevectors, and a listed mode's share of the heat is that of all its equivalent wavevectors together. The modes nearest Γ also stand for the longer waves that the mesh misses, so their shares, and those of the lowest frequencies, depend on the mesh.", "Tunnelling between branches is in the conductivity, and is left out of the shares of the heat and of the medians.", "The grains' walls are taken to scatter every phonon. The values by axis within one grain include tunnelling.", "The crystal is taken as perfectly ordered, and any mixing of its elements on one kind of site, as in a solid solution, would usually lower the conductivity, and greatly if their masses differ widely.", "An element's sites are numbered in the order in which the structure lists them.", "The heat capacity and the diffusivity too are the vibrations' alone.", "Wavevectors q are in the reciprocal axes of the conventional cell.", "The remaining notes are on the crystal's structure and ground state.", "r²SCAN binds monovalent Cu in oxides too weakly against divalent Cu and the metal, by about 0.1 eV for each Cu atom in our test against measurement. So it makes Cu₂O unstable against CuO and Cu, though the real one is stable.", "In our tests on oxides of divalent Mn or Ni, the gap in r²SCAN with a U was mostly too narrow, by up to 1.8 eV.", "r²SCAN+U can choose the wrong magnetic order, or give one to a crystal that really has none."], "caution": "Some of these results are doubtful; see the notes after them.", "structure": {"cell": {"a": 5.168, "b": 2.938, "c": 5.985, "beta": 108.31}, "sites": [["Cu", "1a", 0, 0, 0], ["Cu", "1e", 0.5, 0.5, 0], ["Ni", "1f", 0, 0.5, 0.5], ["Ge", "1g", 0.5, 0, 0.5], ["O", "2m", 0.1328, 0, 0.3251], ["O", "2n", 0.4137, 0.5, 0.6767]], "relaxed_in": "r²SCAN+U (U = 2.4 eV on Ni)", "starting_structure": "a guess, made by putting other elements into another crystal's structure, and relaxing or resizing it with learned potentials"}, "values": {"conductivity_W_per_m_K": 28, "conductivity_by_axis_W_per_m_K": {"a": 19, "b": 20, "c": 41}, "principal_conductivities_W_per_m_K": [18, 20, 44], "isotopically_pure_conductivity_W_per_m_K": 28, "conductivity_in_100_nm_grains_W_per_m_K": 12, "conductivity_by_axis_within_one_100_nm_grain_W_per_m_K": {"a": 9.5, "b": 10, "c": 16}, "frequency_below_which_heat_is_carried_in_100_nm_grains_cm-1": {"50%": 137, "90%": 283}, "percent_of_heat_by_the_lowest_three_branches_in_100_nm_grains": 31, "lattice_thermal_diffusivity_mm2_per_s": 9.5, "isochoric_heat_capacity_MJ_per_m3_K": 2.92, "heat_carriers": {"median_free_path_nm": 150, "median_speed_km_per_s": 3.8, "median_lifetime_ps": 40, "percent_of_heat_capacity_that_carries_half_the_heat": 0.58}, "heat_carriers_along_the_best_direction": {"median_speed_km_per_s": 4.2, "median_lifetime_ps": 79, "percent_of_heat_capacity_that_carries_half_the_heat": 0.21}, "heat_carriers_along_the_worst_direction": {"median_speed_km_per_s": 2.5, "median_lifetime_ps": 33, "percent_of_heat_capacity_that_carries_half_the_heat": 0.45}, "frequency_below_which_heat_is_carried_cm-1": {"50%": 57, "90%": 205}, "percent_of_heat_by_frequency_cm-1": {"0 to 50": 43, "50 to 100": 20, "100 to 150": 16, "150 to 200": 10, "200 to 250": 4, "250 to 300": 2, "over 300": 4}, "percent_of_heat_by_branch": {"1": 36, "2": 20, "3": 6, "4": 1, "5": 13, "6": 6, "7 to 24": 18}, "modes_that_carry_the_most_heat": [{"branch": 1, "at": "q = (1/9, 0, 0)", "equivalent_wavevectors": 2, "frequency_cm-1": 24, "speed_km_per_s": 5.7, "lifetime_ps": 400, "percent_of_heat": 6.4}, {"branch": 1, "at": "q = (1/9, 1/17, 0)", "equivalent_wavevectors": 4, "frequency_cm-1": 29, "speed_km_per_s": 5.2, "lifetime_ps": 260, "percent_of_heat": 5.7}, {"branch": 2, "at": "q = (1/9, 1/17, −1/9)", "equivalent_wavevectors": 4, "frequency_cm-1": 39, "speed_km_per_s": 5.4, "lifetime_ps": 140, "percent_of_heat": 3.1}, {"branch": 2, "at": "q = (0, 1/17, 1/9)", "equivalent_wavevectors": 4, "frequency_cm-1": 39, "speed_km_per_s": 4.3, "lifetime_ps": 160, "percent_of_heat": 2.2}, {"branch": 1, "at": "q = (0, 0, 1/9)", "equivalent_wavevectors": 2, "frequency_cm-1": 14, "speed_km_per_s": 2.2, "lifetime_ps": 1000, "percent_of_heat": 2.2}, {"branch": 1, "at": "q = (0, 1/17, 0)", "equivalent_wavevectors": 2, "frequency_cm-1": 15, "speed_km_per_s": 2.3, "lifetime_ps": 740, "percent_of_heat": 1.8}, {"branch": 2, "at": "q = (1/9, 0, −1/9)", "equivalent_wavevectors": 2, "frequency_cm-1": 35, "speed_km_per_s": 4.6, "lifetime_ps": 170, "percent_of_heat": 1.8}, {"branch": 3, "at": "q = (1/9, 0, 0)", "equivalent_wavevectors": 2, "frequency_cm-1": 46, "speed_km_per_s": 5.6, "lifetime_ps": 110, "percent_of_heat": 1.7}], "heat_capacity_weighted_anharmonic_linewidth_percent_of_frequency": 1.2, "cubic_forces_at_classical_thermal_displacements_percent_of_harmonic": 15, "four_phonon_percent_of_heat_carrying_phonons_scattering": 13, "tunnelling_percent_of_conductivity": 1}, "ground_state": {"method": "r²SCAN+U", "program": "dft", "energy_above_hull_meV_per_atom": 6, "magnetic_order": "antiferromagnetic"}, "notes_on_the_results": {"notes": ["The direction of the lowest principal value lies 2° from a.", "The conductivity would be 34% higher without four-phonon scattering, and unchanged in the relaxation-time approximation. The rise without four-phonon scattering is more than those collisions' share suggests, partly since it rests on modes with little other scattering, which are sampled coarsely.", "Our own correction for the longest sound waves, which phono3py's mesh samples poorly, gives 14% of the conductivity.", "By the fitted force constants, the lowest optical mode at Γ is 77 cm⁻¹, moving the atoms mostly along a, with 95% of its kinetic energy on Cu (61% on Cu2 and 34% on Cu1); and the lowest mode of the waves that double the cell, at q = (0, 0, 1/2), is 55 cm⁻¹, moving the atoms mostly along b, with 40% of its kinetic energy on Ge, 31% on Ni and 29% on O (15% on O1 and 14% on O2). A mode can be low because its atoms are heavy, so these shares needn't show which atom is held most loosely.", "A separate calculation of its harmonic spectrum, by frozen waves, found no imaginary mode at its own wavevectors."]}, "run_times": {"this_property": ["Drawing of randomly displaced supercells: 2 s on 4 vCPUs (AMD EPYC).", "r²SCAN+U single point, 90 runs (spin-polarised): from 13 s (48 atoms, 12 k-points) to 2.0 min (80 atoms, 12 k-points) on 16 vCPUs, summing to 61 min.", "PBEsol+U single point (16 atoms, 60 k-points, spin-polarised): 21 s on 4 vCPUs (Intel Xeon).", "PBEsol+U single point, 2 runs (16 atoms, spin-polarised): 12 s (216 k-points) and 23 s (240 k-points) on 16 vCPUs.", "PBEsol+U relaxation (16 atoms, 100 k-points, spin-polarised, 5 steps): 13 s on 16 vCPUs (AMD EPYC).", "PBEsol+U single point with band energies, 2 runs (16 atoms, 216 k-points, spin-polarised): 18 s (bands at 21 k-points) and 19 s (bands at 217 k-points) on 16 vCPUs (AMD EPYC).", "PBEsol+U DFPT permittivity and Born charges with their ground state (16 atoms, 140 k-points, further k-points of its own for the field's response, spin-polarised): 65 s on 16 vCPUs (AMD EPYC).", "phono3py and FourPhonon, phonon Boltzmann transport with three-phonon scattering and randomly sampled four-phonon processes, after a fit of force constants to given forces (8 atoms, 1,377 three-phonon q-points): 5.9 min on 16 vCPUs (Intel Xeon).", "Together these used 18 vCPU-hours."]}}